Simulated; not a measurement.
{"molecule": "SnMe3Et", "what": "The cross section and rate for the ionisation of ethyltrimethyltin by electrons, with its polarisability, in the gas", "formula": "C5H14Sn", "ligands": {"Me": "methyl", "Et": "ethyl"}, "about": "Each species is calculated as one molecule in vacuum, in its lowest form found. Molecules are chosen to fill series, and some have never been made.", "series": ["The ions of MMe3Et, in the gas", "The ions of SnEtX3, in the gas", "The ions of SnMe3X, in the gas", "The ions of SnMeₙEt, in the gas", "The ions of SnMe₄₋ₙEtₙ, in the gas"], "method": {"structure": "The lowest form found of the neutral, a singlet, from starts that the learned potential OrbMol-v2 proposed. It was relaxed in ωB97X-D3(BJ), in PySCF.", "cross_section": "The binary-encounter-Bethe (BEB) model of Kim and Rudd (Phys. Rev. A 50, 3954), a formula with no fitted constant, on the binding and kinetic energies of Hartree–Fock orbitals from PySCF 2.15.1. Those are in def2-TZVP. The level with the largest share (96%) of the orbital that ωB97X-D3(BJ)'s ion lacks is moved to ωB97M-V's vertical ionisation energy, as is any that lies above that, and the others keep Hartree–Fock's energies, which are often too deep. The rates depend strongly on those levels, so they're rougher than the peak. It's the total over all the ions that a collision gives, but leaves out excitation followed by autoionisation. Orbitals of like energies are listed together. Atoms beyond Ne have that basis uncontracted, and SBKJC core potentials, after Huo and Kim (Chem. Phys. Lett. 319, 576). Ionisation from those cores is left out.", "on_G₀W₀'s_levels": "The same sum, on ωB97X-D3(BJ)'s orbitals in that basis, with their binding energies from PySCF's G₀W₀ (density-fitted, by analytic continuation), and with no level moved. Each estimates a band of the photoelectron spectrum, without spin–orbit coupling, though beyond about 20 eV a real band often breaks up into satellites. Levels that DFT puts deeper than 40 eV only keep DFT's energies, and are marked so. A level's make-up is Löwdin's, in the free atoms' orbitals.", "dipole_and_polarisability": "ωB97M-V without its VV10 term, in PySCF, with all electrons in x2c-TZVPPall and diffuse functions. The polarisability is the electronic part alone, from the dipole in small static fields."}, "checks_against_measurements": ["On 13 measured peak cross sections of main-group molecules (etchants, CO2 and halides of Si, Ga, Ge and Sn), BEB on Hartree–Fock's levels is off by a mean of 1.54 Å² (20.6%), and it misses the limits that were set beforehand (20% in values, 50% in their differences, and 85% of those with the right sign). Its mean signed error is -9.8%, and its largest is 3.71 Å². Its differences between related molecules are 38% off, and 10 of the 11 that are clearly not zero have the right sign. On those 13, BEB on G₀W₀'s levels is off by 22.7%, and misses the limits too. On 7 more (alcohols, oxides of nitrogen and C2H2), which are too few to judge, the two are off by 12.5% and 20.6%, or 16.1% and 19.5% with a rough value for SiMe4.", "The rates, and the cross sections away from the peak, aren't checked.", "On 240 measured photoelectron bands up to 20 eV, of 50 small closed-shell molecules with no metal (matched in order), G₀W₀ is off by a mean of 0.24 eV (1.6%) and at most 1.0 eV, which passes the limit of 3% that was set beforehand. On 58 measured first bands of closed shells, many with heavy atoms, G₀W₀ is off by a mean of 0.15 eV (1.3%) and at most 0.5 eV, which passes the limit of 3% that was set beforehand. Radicals' aren't checked.", "On 16 measured polarisabilities (of hydrides, halides, three metallocenes and OsO4), ωB97M-V is off by a mean of 0.31 Å³ (3.6%), which passes the limit of 6% that was set beforehand, as do its trends. It had no case like this one, so this counts as unchecked."], "vertical_ionisation_energy_eV": {"ωB97M-V": 9.16, "PBE0-D3(BJ)": 8.93, "r²SCAN-D4": 8.77, "B2GP-PLYP-D3(BJ)": 9.09, "CCSD(T)": 9.24}, "Hartree–Fock_orbitals_[binding_eV,kinetic_eV,electrons]": [[10.0, 27.3, 2, "moved to the ionisation energy"], [10.6, 25.9, 4], [13.2, 27.5, 2], [13.7, 30.8, 2], [14.6, 25.8, 8], [14.9, 24.4, 4], [15.2, 22.8, 2], [16.2, 23.6, 2], [16.4, 19.3, 2], [22.4, 32.7, 2], [24.7, 32.6, 4], [25.4, 30.0, 2], [27.4, 33.6, 2], [305.0, 435.9, 10]], "BEB_cross_section_Å²": {"10 eV": 0.151, "12 eV": 0.9, "15 eV": 2.46, "20 eV": 6.94, "30 eV": 13.1, "50 eV": 17.8, "70 eV": 18.6, "100 eV": 17.8, "200 eV": 13.8, "500 eV": 7.9, "1000 eV": 4.74}, "its_peak": {"eV": 70, "Å²": 18.6}, "BEB_rate_coefficient_for_Maxwellian_electrons_m³_per_s": {"kT = 2 eV": {"value": 4.7e-16, "with_the_methods'_highest_and_lowest_ionisation_energies": [4.6e-16, 5.4e-16]}, "kT = 3 eV": {"value": 3.8e-15, "with_the_methods'_highest_and_lowest_ionisation_energies": [3.7e-15, 4.1e-15]}, "kT = 5 eV": {"value": 2.5e-14, "with_the_methods'_highest_and_lowest_ionisation_energies": [2.5e-14, 2.6e-14]}, "kT = 10 eV": {"value": 1.3e-13, "with_the_methods'_highest_and_lowest_ionisation_energies": [1.3e-13, 1.3e-13]}}, "on_G₀W₀'s_levels": {"G₀W₀_levels_[binding_eV,kinetic_eV,electrons,make-up]": [[9.5, 28.2, 2, "67% C 2p"], [10.0, 26.8, 4, "72% C 2p"], [12.5, 28.1, 2, "52% C 2p, 46% H 1s"], [12.9, 31.3, 2, "72% C 2p, 24% H 1s"], [13.7, 26.4, 8, "60% C 2p, 37% H 1s"], [14.0, 24.7, 4, "60% C 2p, 35% H 1s"], [14.3, 23.3, 2, "61% C 2p, 28% H 1s"], [15.1, 24.0, 2, "64% C 2p, 31% H 1s"], [15.2, 19.3, 2, "61% C 2p, 23% Sn 5s"], [20.0, 33.5, 2, "39% C 2s, 36% H 1s"], [21.8, 33.5, 4, "52% C 2s, 39% H 1s"], [22.3, 30.3, 2, "51% C 2s, 36% H 1s"], [23.8, 34.1, 2, "60% C 2s, 29% H 1s"], [279.1, 435.5, 10, "99% C 1s", "DFT's"]], "BEB_cross_section_Å²": {"10 eV": 0.0712, "12 eV": 0.982, "15 eV": 3.13, "20 eV": 8.14, "30 eV": 14.9, "50 eV": 19.8, "70 eV": 20.5, "100 eV": 19.5, "200 eV": 14.9, "500 eV": 8.52, "1000 eV": 5.1}, "its_peak": {"eV": 67, "Å²": 20.5}, "BEB_rate_coefficient_for_Maxwellian_electrons_m³_per_s": {"kT = 2 eV": 5.4e-16, "kT = 3 eV": 4.4e-15, "kT = 5 eV": 2.9e-14, "kT = 10 eV": 1.5e-13}, "agreement": "Its first level, at 9.54 eV, is 4% above ωB97M-V's vertical ionisation energy without its spin–orbit shift. Its peak is 10% above that on Hartree–Fock's levels, and its rate at kT = 3 eV is 17% above theirs."}, "in_ωB97M-V": {"dipole_moment_D": 0.14, "mean_polarisability_Å³": 15.6}, "atoms_in_ωB97X-D3(BJ)_Å": "Sn 0.000 0.000 0.000; C 0.616 -1.166 -1.682; H 1.699 -1.067 -1.847; H 0.096 -0.838 -2.595; H 0.390 -2.231 -1.520; C 1.056 -0.662 1.736; H 2.142 -0.553 1.595; H 0.762 -0.074 2.619; H 0.841 -1.722 1.941; C -2.101 -0.231 0.304; H -2.437 0.362 1.168; H -2.352 -1.286 0.493; H -2.662 0.103 -0.581; C 1.979 2.266 -0.599; C 0.481 2.054 -0.365; H 2.574 1.942 0.272; H 2.227 3.325 -0.786; H 2.339 1.689 -1.467; H -0.101 2.398 -1.236; H 0.132 2.651 0.494", "run_times": ["ωB97X-D3(BJ) relaxations of a neutral species, with its vibrations, and its single points in four functionals and with spin–orbit coupling, and its ions at that structure, its Hartree–Fock orbitals and its dipole in small fields, in PySCF (20 atoms): 527 s on 8 vCPUs (AMD EPYC).", "ωB97X-D3(BJ) single points of a neutral and its cation, with the neutral's Hartree–Fock orbitals and G0W0 levels, in PySCF (20 atoms): 71 s on 8 vCPUs (AMD EPYC)."]}